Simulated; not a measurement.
{"formula": "Ba3Au3In", "space_group": "C2/m", "property": "Bader charges", "method": {"name": "r²SCAN, with Bader's analysis of the density", "program": "our DFT code", "known_error": "In our tests on over 100 crystals, our DFT code's and VASP's mean charges of an element differed by 0.01 e in the median, and by about 0.3 e at most, in perchlorates, where our DFT code's match a calculation with all the electrons."}, "notes": ["Sites are numbered by element in the order of the structure's list, and are given only where an element's atoms differ by 0.05 e or more.", "A Bader charge is not an oxidation state: in a salt it's usually smaller, and in an alloy it also counts how the atoms share the space.", "Our own script averages the atoms' charges, and gives any maximum of the density on a bond between two like atoms of a non-metal or metalloid to those atoms.", "Electrons between the atoms, as in an electride, count as an atom's unless the density has a maximum there.", "The values leave out spin–orbit coupling."], "caution": "The crystal's structure or ground state is in some doubt; see the notes after the results.", "values": {"mean_charges_e": {"Ba": 1.22, "Au": -1.2, "In": -0.05}, "charges_of_unlike_sites_e": {"Au1": -1.14, "Au2": -1.2, "Au3": -1.26}, "mean_basin_volumes_Å3": {"Ba": 30.2, "Au": 36.1, "In": 28.3}}, "structure": {"cell": {"a": 12.742, "b": 4.588, "c": 16.439, "beta": 108.84}, "sites": [["Ba", "4i", 0.0174, 0, 0.379], ["Ba", "4i", 0.104, 0, 0.9249], ["Ba", "4i", 0.2317, 0, 0.2341], ["Au", "4i", 0.376, 0, 0.4613], ["Au", "4i", 0.3904, 0, 0.9215], ["Au", "4i", 0.4832, 0, 0.7735], ["In", "4i", 0.2543, 0, 0.5833]], "relaxed_in": "r²SCAN", "starting_structure": "a calculated one from the Alexandria database"}, "ground_state": {"method": "r²SCAN", "program": "our DFT code", "energy_above_hull_meV_per_atom": 37, "magnetic_order": "none"}, "notes_on_the_results": {"notes": ["The remaining notes are on the crystal's structure and ground state.", "Another structure of this formula, one built by analogy with a form of Ca₃Au₃In, in space group Pnma, lies 18 meV per atom below the crystal."]}, "run_times": {"this_property": ["Our DFT code, r²SCAN single point with Bader charges (14 atoms, 216 k-points): 25 s on 16 vCPUs (Intel Xeon)."]}}